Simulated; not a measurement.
{"formula": "Ba2YScO5", "space_group": "Cmc2_1", "property": "orbital make-up of the electronic states", "method": {"name": "r²SCAN, with Löwdin's projections of the states", "program": "our DFT code", "known_error": "In our tests on 61 crystals, our DFT code and VASP agreed within 0.05 eV on a centre and 1 point on a share nine times in ten, but another choice of orbitals often changes a share by 10 to 60% of itself, and typically moves a centre by 0.1 eV, or by 0.3 for an early metal's d and 0.7 for a metal's p."}, "notes": ["Our DFT code projects the states on free atoms' orbitals, made orthogonal by Löwdin's method, and our own script averages over energy, so counts and shares are approximate.", "A shell's centre is the mean energy of the middle 80% of its filled states, over all its element's atoms, and its marks are the means around their 10% and 90% points. Its count includes its share of the bonds, so a formally empty shell has one too.", "What a shell has below the lowest energy that is counted, as in the 2s bands of N, O and F, is left out, so its count can be short.", "Energies are from the valence-band top, and states are counted down to −12 eV, or −17 for Ba 5p. A shell may have gaps between its marks, so its centre is a mean and needn't be a level. Weight in a distant band can pull a mark far out, and the centre too.", "The shares of the highest filled and the lowest empty state are means over any states that are degenerate with them. Those within 0.3 eV can differ, since a flatter band nearby can outweigh that state.", "The rest of the states lies in shells that aren't named, such as most elements' outer s, or in no orbital, as between the atoms. Most metals' empty p shells aren't projected on, so their neighbours' counts and shares take in part of that weight.", "The empty d shell of Ba is projected on for the shares, and not for the counts.", "The d shells of Ba, Y and Sc are wide enough to take in part of the neighbours' states, so their weight in the filled states can be too high.", "These states are calculated without spin–orbit coupling, which would split Ba 5p.", "The remaining notes are on the crystal's structure and ground state.", "The gap in r²SCAN is typically 20 to 30% too narrow, by our tests."], "values": {"filled_shells": {"Ba 5p": {"electrons_per_atom": 5.9, "centre_eV": -10.51, "lower_mark_eV": -11.1, "upper_mark_eV": -9.5}, "Y 4d": {"electrons_per_atom": 1.3, "centre_eV": -1.74, "lower_mark_eV": -3.8, "upper_mark_eV": -0.6}, "Sc 3d": {"electrons_per_atom": 1.3, "centre_eV": -1.9, "lower_mark_eV": -2.7, "upper_mark_eV": -0.9}, "O 2p": {"electrons_per_atom": 5.2, "centre_eV": -1.26, "lower_mark_eV": -2.5, "upper_mark_eV": -0.3}}, "shares_within_0.3_eV_of_the_valence_band_top_percent": {"O 2p": 91, "Ba 5d": 3, "Y 4d": 1, "Sc 3d": 1, "the rest": 4}, "shares_within_0.3_eV_of_the_conduction_band_bottom_percent": {"Ba 5d": 64, "Y 4d": 21, "O 2p": 5, "Sc 3d": 3, "the rest": 7}, "shares_of_the_highest_filled_state_percent": {"O 2p": 95, "Ba 5d": 1, "the rest": 3}, "shares_of_the_lowest_empty_state_percent": {"Ba 5d": 67, "Y 4d": 21, "O 2p": 3, "Sc 3d": 2, "the rest": 7}}, "structure": {"cell": {"a": 3.592, "b": 14.091, "c": 11.772}, "sites": [["Ba", "4a", 0, 0.0973, 0], ["Ba", "4a", 0, 0.1484, 0.3824], ["Y", "4a", 0, 0.2147, 0.6642], ["Sc", "4a", 0, 0.4754, 0.23], ["O", "4a", 0, 0.0504, 0.6549], ["O", "4a", 0, 0.2772, 0.0373], ["O", "4a", 0, 0.3215, 0.2793], ["O", "4a", 0, 0.375, 0.686], ["O", "4a", 0, 0.4906, 0.8917]], "relaxed_in": "r²SCAN", "starting_structure": "a calculated one from the Alexandria database"}, "ground_state": {"method": "r²SCAN", "program": "our DFT code", "energy_above_hull_meV_per_atom": 56, "magnetic_order": "none"}, "notes_on_the_results": {"notes": ["The highest energy at which Ba 5p holds most of the states is −9.88 eV, and the next band begins 7.00 eV above that."]}, "run_times": {"this_property": ["Our DFT code, r²SCAN single point with density of states, 2 runs (18 atoms, 147 k-points, 1,280-point k-mesh for the density of states): 96 s to 1.8 min each on 16 vCPUs (AMD EPYC).", "Of these, the runs added for the analysis of the shells (methods run: r²SCAN) used 26 vCPU-minutes.", "Of these, the runs added for the analysis of the band edges (methods run: r²SCAN) used 29 vCPU-minutes.", "A calculation may also rest on runs that weren't added for it."]}}